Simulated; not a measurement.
{"formula": "Ag2GaAlTe4", "space_group": "I-4", "property": "surface energy and band edges", "of": {"face": "(1 0 1)", "terminations": ["Te, with Ga at 0.59 Å beneath it as cut", "Ag, with Te at 0.70 Å, Ag at 1.40 Å, Te at 2.21 Å and Al at 2.80 Å beneath it as cut"]}, "method": {"name": "r²SCAN+rVV10 on a slab, with HSE06 for the band edges that are marked so", "program": "dft", "known_error": "In our tests on ten faces, ionisation energies were on average 0.4 eV off in HSE06 and 0.8 in r²SCAN, and up to 1.1 and 1.7 too low (MgO), and seven faces' affinities 0.3 and 0.4 eV off on average, and up to 0.9 and 1.2; the surface energy is untested."}, "notes": ["The cut breaks 7.0 Ag–Te (2.77 to 2.78 Å) and 2.3 Ga–Te (2.63 Å) bonds per nm², for the two new faces together.", "The slab's two sides differ, so its energy and stress are their means, and any pair of numbers is in the order of the terminations.", "The slab is bare and stoichiometric. A learned potential (PET-OMat) chose its cut and starting positions, from which r²SCAN+rVV10 relaxed it, with its middle held. A reconstruction may have been missed.", "The remaining notes are on the crystal's structure and ground state.", "r²SCAN+rVV10 puts Cu's and Ag's filled d levels too high, so such a compound's gap is typically 0.6 to 1.1 eV too narrow, and can close.", "With spin–orbit coupling a gap in r²SCAN+rVV10 is usually too narrow, so it needn't be nearer the real one than the gap without."], "caution": "Some of these results are doubtful; see the notes after them.", "structure": {"cell": {"a": 6.339, "c": 12.021}, "sites": [["Ag", "2a", 0, 0, 0], ["Ag", "2c", 0, 0.5, 0.25], ["Ga", "2b", 0, 0, 0.5], ["Al", "2d", 0, 0.5, 0.75], ["Te", "8g", 0.2305, 0.25, 0.6254]], "relaxed_in": "r²SCAN+rVV10", "starting_structure": "a calculated one from the Open Quantum Materials Database", "slab": {"atoms": 32, "thickness_A": 22.4, "surface_cell": {"a": 6.34, "b": 7.5, "gamma": 115.0}}}, "values": {"mean_surface_energy_J_per_m2": 0.43, "ionisation_energy_eV": [5.28, 5.18], "electron_affinity_eV": [4.09, 3.99], "ionisation_energy_hse06_eV": [5.56, 5.42], "electron_affinity_hse06_eV": [3.91, 3.78], "mean_tensile_surface_stress_averaged_over_directions_N_per_m": 0.2, "outer_atoms_move_out_from_slab_middle_A": [{"Te": -0.09}, {"Ag": -1.06}]}, "ground_state": {"method": "r²SCAN+rVV10", "program": "dft", "energy_above_hull_meV_per_atom": 1, "magnetic_order": "none"}, "notes_on_the_results": {"notes": ["Relaxing forms new Ag–Ag bonds of 2.92 Å.", "It moves Ag atoms by up to 1.3 Å, so the values are of a face that has rearranged, and may no longer end as it was cut.", "The values leave out spin–orbit coupling, which takes the crystal's gap from 1.19 to 1.02 eV, and can move both band edges.", "Another cut of this face gives 0.46 J/m², as the mean of its two sides."]}, "run_times": {"this_property": ["The learned potential PET-OMat, first guess at the structure, which DFT may not use (8 atoms): 8 s on 4 vCPUs (Intel Xeon).", "The learned potential PET-OMat, screening and relaxations of candidate slabs, 3 runs (at most 128 atoms): from 70 s (1 face) to 5.8 min (14 faces) on 16 vCPUs, summing to 8.5 min.", "r²SCAN+rVV10 single point, 19 runs: from 21 s (24 atoms, 9 k-points, cell with vacuum) to 3.1 min (64 atoms, 49 k-points, cell with vacuum) on 16 vCPUs (AMD EPYC), summing to 17 min.", "r²SCAN+rVV10 single point, 7 runs: from 10 s (8 atoms, 4×4×4 k-mesh) to 30 s (16 atoms, 36 k-points) on 4 vCPUs (AMD EPYC), summing to 2.2 min.", "r²SCAN+rVV10 relaxation in a fixed cell, 8 runs (cell with vacuum): from 28 s (24 atoms, 9 k-points, 4 steps) to 3.6 min (64 atoms, 9 k-points, 9 steps) on 16 vCPUs (AMD EPYC), summing to 8.7 min.", "r²SCAN+rVV10 single point with band energies, 4 runs (bands at 20 k-points, cell with vacuum): from 53 s (32 atoms, 12 k-points) to 4.3 min (64 atoms, 16 k-points) on 16 vCPUs (AMD EPYC), summing to 7.7 min.", "r²SCAN+rVV10 single point with band energies, 2 runs (8 atoms, bands at 1 k-point): 9 s (32 k-points) and 10 s (75 k-points) on 4 vCPUs (AMD EPYC).", "HSE06 single point with band energies (8 atoms, 75 k-points, bands at 4 k-points): 31 s on 16 vCPUs (AMD EPYC).", "HSE06 single point, 3 runs (24 atoms, 4 k-points, cell with vacuum): 6.2 to 13 min each on 16 vCPUs (AMD EPYC), summing to 29 min.", "HSE06 single point (48 atoms, 4 k-points, cell with vacuum): 39 min on 32 vCPUs (AMD EPYC).", "Together these used 40 vCPU-hours.", "These runs were for 5 cuts of its faces together."]}}